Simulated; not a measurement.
{"formula": "C16H15NO4", "space_group": "P-1", "property": "orbital make-up of the electronic states", "method": {"name": "r²SCAN+rVV10, with Löwdin's projections of the states", "program": "our DFT code", "known_error": "In our tests on 61 crystals, our DFT code and VASP agreed within 0.05 eV on a centre and 1 point on a share nine times in ten, but another choice of orbitals often changes a share by 10 to 60% of itself, and typically moves a centre by 0.1 eV, or by 0.3 for an early metal's d and 0.7 for a metal's p."}, "notes": ["Our DFT code projects the states on free atoms' orbitals, made orthogonal by Löwdin's method, and our own script averages over energy, so counts and shares are approximate.", "A shell's centre is the mean energy of the middle 80% of its filled states, over all its element's atoms, and its marks are the means around their 10% and 90% points. Its count includes its share of the bonds, so a formally empty shell has one too.", "Energies are from the valence-band top, and states are counted down to −12 eV. A shell may have gaps between its marks, so its centre is a mean and needn't be a level. Weight in a distant band can pull a mark far out, and the centre too.", "The shares of the highest filled and the lowest empty state are means over any states that are degenerate with them. Those within 0.3 eV can differ, since a flatter band nearby can outweigh that state.", "The rest of the states lies in shells that aren't named, such as most elements' outer s, or in no orbital, as between the atoms.", "The remaining notes are on the crystal's structure and ground state.", "In a crystal of molecules, the gap in r²SCAN+rVV10 was typically 35 to 45% narrower than by G₀W₀ in our tests."], "caution": "Some of these results are doubtful; see the notes after them.", "values": {"filled_shells": {"C 2p": {"electrons_per_atom": 2.7, "centre_eV": -5.31, "lower_mark_eV": -9.4, "upper_mark_eV": -1.5}, "H 1s": {"electrons_per_atom": 0.7, "centre_eV": -6.09, "lower_mark_eV": -10.3, "upper_mark_eV": -3.2}, "O 2p": {"electrons_per_atom": 4.5, "centre_eV": -4.94, "lower_mark_eV": -9.1, "upper_mark_eV": -1.8}, "N 2p": {"electrons_per_atom": 3.5, "centre_eV": -4.32, "lower_mark_eV": -9.2, "upper_mark_eV": -1.2}}, "shares_within_0.3_eV_of_the_valence_band_top_percent": {"C 2p": 63, "O 2p": 32, "N 2p": 2, "H 1s": 2, "the rest": 2}, "shares_within_0.3_eV_of_the_conduction_band_bottom_percent": {"C 2p": 80, "N 2p": 11, "O 2p": 5, "the rest": 4}, "shares_of_the_highest_filled_state_percent": {"C 2p": 61, "O 2p": 34, "H 1s": 2, "N 2p": 2, "the rest": 2}, "shares_of_the_lowest_empty_state_percent": {"C 2p": 81, "N 2p": 11, "O 2p": 5, "the rest": 3}}, "structure": {"cell": {"a": 4.923, "b": 7.044, "c": 19.186, "alpha": 97.25, "beta": 95.26, "gamma": 104.27}, "sites": [["C", "2i", 0.0035, 0.0402, 0.3611], ["C", "2i", 0.0261, 0.4387, 0.8859], ["C", "2i", 0.0639, 0.1571, 0.6287], ["C", "2i", 0.0608, 0.8284, 0.8644], ["C", "2i", 0.0613, 0.7062, 0.3362], ["C", "2i", 0.111, 0.2577, 0.0881], ["C", "2i", 0.1298, 0.453, 0.0774], ["C", "2i", 0.1984, 0.5243, 0.8389], ["C", "2i", 0.1987, 0.1037, 0.3138], ["C", "2i", 0.2195, 0.7197, 0.8277], ["C", "2i", 0.2516, 0.7668, 0.2899], ["C", "2i", 0.2748, 0.1404, 0.0492], ["C", "2i", 0.2909, 0.8723, 0.5557], ["C", "2i", 0.3219, 0.9649, 0.2776], ["C", "2i", 0.3849, 0.6923, 0.528], ["C", "2i", 0.4793, 0.9731, 0.7708], ["H", "2i", -0.0122, 0.7122, 0.1056], ["H", "2i", 0.0079, 0.5533, 0.3452], ["H", "2i", 0.0658, 0.9787, 0.8565], ["H", "2i", 0.2169, 0.2076, 0.5936], ["H", "2i", 0.1806, 0.9254, 0.5129], ["H", "2i", 0.212, 0.5787, 0.4958], ["H", "2i", 0.2659, 0.517, 0.0406], ["H", "2i", 0.3214, 0.4417, 0.8096], ["H", "2i", 0.3492, 0.6622, 0.2624], ["H", "2i", 0.4008, 0.0887, 0.7997], ["H", "2i", 0.4104, 0.3056, 0.2708], ["H", "2i", 0.471, 0.9936, 0.5813], ["H", "2i", 0.4706, 0.6302, 0.5716], ["H", "2i", 0.4664, 0.8565, 0.0203], ["H", "2i", 0.4486, 0.266, 0.5053], ["O", "2i", 0.1017, 0.8164, 0.6064], ["O", "2i", 0.2641, 0.2939, 0.3055], ["O", "2i", 0.2748, 0.9705, 0.0595], ["O", "2i", 0.4177, 0.2292, 0.0026], ["N", "2i", 0.4038, 0.7898, 0.78]], "relaxed_in": "r²SCAN+rVV10", "starting_structure": "a measured one from the Crystallography Open Database"}, "ground_state": {"method": "r²SCAN+rVV10", "program": "our DFT code", "energy_above_hull_meV_per_atom": 194, "magnetic_order": "none"}, "notes_on_the_results": {"notes": ["What a shell has below the lowest energy that is counted, as in the 2s bands of N, O and F, is left out, so its count can be short. That limit may run through a band here, so the marks and centres of H 1s may depend on it.", "The remaining notes are on the crystal's structure and ground state.", "Its volume ends 8% smaller than in the measured structure from which it began. The calculation leaves out thermal and zero-point expansion."]}, "run_times": {"this_property": ["Our DFT code, r²SCAN+rVV10 single point with density of states (72 atoms, 72 k-points, 324-point k-mesh for the density of states): 5.1 min on 16 vCPUs (Intel Xeon)."]}}